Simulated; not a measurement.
{"formula": "K2TlNpTe4", "space_group": "P2/m", "property": "band gap", "method": {"name": "HSE06, without phonons or spin–orbit coupling", "program": "dft", "known_error": "In our tests HSE06 left no gap in two magnets that are measured to have one of about 1 eV or more."}, "notes": ["The calculation keeps the crystal's symmetry, so it could miss a gap that needs orbitals or charges to order, or atoms to pair.", "The remaining notes are on the crystal's structure and ground state.", "A partly filled 5f shell has several states in r²SCAN, and a calculation can end in one that is up to 0.1 eV per atom above the lowest, with another gap and another ranking of the magnetic orders. In our tests, r²SCAN's volumes for metals with moments on uranium, plutonium or americium ran from 6% too small to 15% too large.", "The ground state's moments on neptunium are the spins alone, without the orbital moments that spin–orbit coupling brings. The real moments on neptunium, and their order, may be quite different, and in many such metals they vanish.", "DFT can miss strong correlation in the 5f bands of neptunium, so the real states at the Fermi level may be quite different.", "r²SCAN+rVV10 can give a metal moments that are too large, or that the real one lacks, and can choose the wrong order."], "caution": "Some of these results are doubtful; see the notes after them.", "values": {"band_gap_eV": 0.0}, "structure": {"cell": {"a": 8.099, "b": 4.435, "c": 8.489, "beta": 107.85}, "sites": [["K", "1a", 0, 0, 0], ["K", "1e", 0.5, 0.5, 0], ["Tl", "1f", 0, 0.5, 0.5], ["Np", "1g", 0.5, 0, 0.5], ["Te", "2m", 0.239, 0, 0.7061], ["Te", "2n", 0.2707, 0.5, 0.2829]], "relaxed_in": "r²SCAN+rVV10", "starting_structure": "a calculated one from the Alexandria database"}, "ground_state": {"method": "r²SCAN+rVV10", "program": "dft", "energy_above_hull_meV_per_atom": 52, "band_gap_eV": 0.0, "band_gap_with_spin_orbit_eV": 0.0, "magnetic_order": "antiferromagnetic"}, "notes_on_the_results": {"notes": ["HSE06's state is the lower of two that were found with the d or f orbitals filled differently, by 2 meV per atom.", "The remaining notes are on the crystal's structure and ground state.", "Spin–orbit coupling takes the ground state's density of states at the Fermi level from 0.19 to 0.39 per eV per atom."]}, "run_times": {"this_property": ["HSE06 single point with band energies, 2 runs (16 atoms, 30 k-points, bands at 10 k-points, spin-polarised): 21 to 40 min each on 32 vCPUs (Intel Xeon).", "PBEsol+U single point, 3 runs (16 atoms, 6 k-points, spin-polarised): 44 s to 4.2 min each on 4 vCPUs (Intel Xeon), summing to 6.2 min.", "PBEsol+U search for the lowest filling of the orbitals (16 atoms, 6 k-points, spin-polarised, light settings): 2.0 min on 4 vCPUs (Intel Xeon).", "Together these used 33 vCPU-hours."]}}